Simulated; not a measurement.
{"formula": "SrCa2Ge4", "space_group": "Immm", "property": "plasma frequency and Fermi velocity", "method": {"name": "r²SCAN", "program": "The DFT code and BoltzTraP2 26.3.1", "known_error": "In our tests on 28 metals, its plasma frequencies missed the measured ones by 13% in the median and were mostly too high, most of all in the magnets Fe and FeSn, at 1.7 and 2.6 times the measured."}, "notes": ["BoltzTraP2 interpolated the bands from 214 irreducible k-points. The sums over the Fermi surface are at 300 K, without spin–orbit coupling. The plasma frequency is Drude's, unscreened. All electrons are taken to have one mean free path λ, which isn't calculated. Correlations that make electrons heavier are left out."], "values": {"plasma_frequency_eV": 3.63, "rms_fermi_velocity_1e5_m_per_s": 5.9, "resistivity_times_mean_free_path_1e-16_ohm_m2": 23.3, "lowest_plasma_frequency_eV": 2.48, "highest_plasma_frequency_eV": 4.9, "resistivity_times_mean_free_path_along_best_axis_1e-16_ohm_m2": 13.9, "resistivity_times_mean_free_path_along_worst_axis_1e-16_ohm_m2": 47.3}, "structure": {"cell": {"a": 4.063, "b": 4.619, "c": 18.599}, "sites": [["Sr", "2a", 0, 0, 0], ["Ca", "4j", 0.5, 0, 0.1827], ["Ge", "4i", 0, 0, 0.4283], ["Ge", "4j", 0.5, 0, 0.3464]], "relaxed_in": "r²SCAN", "starting_structure": "a calculated one from the Alexandria database"}, "ground_state": {"method": "r²SCAN", "program": "dft", "energy_above_hull_meV_per_atom": 33, "magnetic_order": "none"}, "notes_on_the_results": {"notes": ["The plasma frequency is 4.90 eV along a, 3.06 along b and 2.48 along c, with a root mean square of 3.63. On their own k-mesh, these sums have 0.36 states per eV and atom at the Fermi level.", "The resistivity times λ is 13.9 × 10⁻¹⁶ Ω m² along a, 28.0 along b and 47.3 along c, with a harmonic mean of 23.3."]}, "run_times": {"this_property": ["r²SCAN single point with band energies (7 atoms, 320 k-points, bands at 93 k-points): 18 s on 4 vCPUs (AMD EPYC).", "r²SCAN single point with band energies, 2 runs (7 atoms, 320 k-points): 9 s (bands at 214 k-points) and 18 s (bands at 320 k-points) on 16 vCPUs (AMD EPYC).", "BoltzTraP2, band interpolation and Boltzmann transport, 2 runs (7 atoms, 4 bands): 3 s (93 irreducible k-points) and 3 s (214 irreducible k-points) on 4 vCPUs (AMD EPYC).", "Together these used 8.8 vCPU-minutes."]}}